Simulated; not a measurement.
{"formula": "SrCo2Fe(PO4)3", "space_group": "Imma", "property": "Bader charges", "method": {"name": "r²SCAN+U (U = 2.3 eV on Co and 2.5 eV on Fe), with Bader's analysis of the density", "program": "our DFT code", "known_error": "In our tests on over 100 crystals, our DFT code's and VASP's mean charges of an element differed by 0.01 e in the median, and by about 0.3 e at most, in perchlorates, where our DFT code's match a calculation with all the electrons."}, "notes": ["Sites are numbered by element in the order of the structure's list, and are given only where an element's atoms differ by 0.05 e or more.", "A Bader charge is not an oxidation state: in a salt it's usually smaller, and in an alloy it also counts how the atoms share the space.", "Our own script averages the atoms' charges, and gives any maximum of the density on a bond between two like atoms of a non-metal or metalloid to those atoms.", "The remaining notes are on the crystal's structure and ground state.", "In our tests on oxides, the gap in r²SCAN with a U missed measured ones by 0.5 eV on average, and was about as often too wide as too narrow.", "r²SCAN+U can choose the wrong magnetic order, or give one to a crystal that really has none."], "values": {"mean_charges_e": {"Sr": 1.72, "Co": 1.48, "Fe": 2.04, "P": 3.87, "O": -1.53}, "charges_of_unlike_sites_e": {"O1": -1.55, "O2": -1.54, "O3": -1.49, "O4": -1.55}, "mean_basin_volumes_Å3": {"Sr": 18.0, "Co": 9.2, "Fe": 7.5, "P": 2.8, "O": 14.3}}, "structure": {"cell": {"a": 10.425, "b": 13.293, "c": 6.563}, "sites": [["Sr", "4e", 0, 0.25, 0.4041], ["Co", "8g", 0.25, 0.6329, 0.25], ["Fe", "4a", 0, 0, 0], ["P", "4e", 0, 0.25, 0.9102], ["P", "8g", 0.25, 0.0722, 0.25], ["O", "8h", 0, 0.1564, 0.046], ["O", "8i", 0.1172, 0.25, 0.765], ["O", "16j", 0.1386, 0.0043, 0.7957], ["O", "16j", 0.2105, 0.1359, 0.4323]], "relaxed_in": "r²SCAN+U (U = 2.3 eV on Co and 2.5 eV on Fe)", "starting_structure": "a calculated one from the Materials Cloud three-dimensional crystals database, as copied in the data set Massive Atomic Diversity"}, "ground_state": {"method": "r²SCAN+U", "program": "our DFT code", "energy_above_hull_meV_per_atom": 0, "magnetic_order": "antiferromagnetic"}, "run_times": {"this_property": ["Our DFT code, r²SCAN+U single point with Bader charges (76 atoms, 48 k-points, spin-polarised): 2.1 min on 16 vCPUs (AMD EPYC)."]}}